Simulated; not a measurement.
{"formula": "Sr3CaCu4O8", "space_group": "Pmmm", "property": "lattice thermal conductivity", "of": {"temperature_K": 300}, "method": {"name": "harmonic phonons by finite displacements in r²SCAN", "program": "Our DFT code for the forces and phonopy 4.13 for the interpolation, with our own scripts for the force constants and sums", "known_error": "In our tests of r²SCAN, 11 of 136 crystals with a measured structure had an imaginary mode, and in 7 crystals whose lowest mode was at 20i to 73i cm⁻¹, VASP's lay within 9 cm⁻¹ of it."}, "notes": ["The remaining notes are on the crystal's structure and ground state.", "r²SCAN can choose the wrong magnetic order, or give one to a crystal that really has none."], "caution": "Some of these results are doubtful; see the notes after them.", "values": {"conductivity_W_per_m_K": null}, "structure": {"cell": {"a": 3.372, "b": 3.901, "c": 15.558}, "sites": [["Sr", "1a", 0, 0, 0], ["Sr", "2q", 0, 0, 0.2527], ["Ca", "1c", 0, 0, 0.5], ["Cu", "2t", 0.5, 0.5, 0.1262], ["Cu", "2t", 0.5, 0.5, 0.3777], ["O", "1f", 0.5, 0.5, 0], ["O", "1h", 0.5, 0.5, 0.5], ["O", "2s", 0.5, 0, 0.1266], ["O", "2s", 0.5, 0, 0.3818], ["O", "2t", 0.5, 0.5, 0.2524]], "relaxed_in": "r²SCAN", "starting_structure": "a calculated one from the Materials Project"}, "ground_state": {"method": "r²SCAN", "program": "our DFT code", "energy_above_hull_meV_per_atom": 17, "magnetic_order": "antiferromagnetic"}, "notes_on_the_results": {"notes": ["No conductivity was calculated, since the Boltzmann equation needs every phonon to be real.", "With so small a gap the electrons are smeared by 0.15 eV, as a metal's are, which can put some of them across it.", "There are imaginary modes at 2 of the 8 wavevectors that were calculated. The lowest calculated mode is 77i cm⁻¹ at Γ. It has 95% of its kinetic energy on O, and moves the atoms mostly along a. O moves furthest. So the crystal would distort at 0 K, unless zero-point motion prevents it. Heat can make such a structure stable, which harmonic phonons can't show.", "The remaining notes are on the crystal's structure and ground state.", "Without a U, the gap in r²SCAN of a compound with moments on an open d shell can be several times too narrow."]}, "run_times": {"this_property": ["Our DFT code, r²SCAN single point, 81 runs (spin-polarised): from 29 s (32 atoms, 96 k-points) to 2.2 min (64 atoms, 48 k-points) on 16 vCPUs, summing to 1.8 h.", "phonopy, phonon spectrum and thermal properties from given force constants (16 atoms): 2 s on 4 vCPUs (AMD EPYC).", "phonopy, phonon density of states from given force constants (16 atoms): 2 s on 4 vCPUs (AMD EPYC).", "Together these used 28 vCPU-hours."]}}